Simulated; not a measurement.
{"formula": "CsCuBrF2", "space_group": "Cmcm", "property": "refractive index and optical absorption", "method": {"name": "r²SCAN by independent particles, moved to HSE06's gap, without excitons, local fields, phonons or spin–orbit coupling", "program": "dft", "known_error": "We have no test on magnets, and in our tests on 54 other crystals with direct gaps over 1.2 eV, it missed the refractive index measured below the gap by 3% on average."}, "notes": ["The onsets share the error of HSE06's gap. In our tests on 44 magnetic insulators of 3d metals, HSE06 missed the measured gap, mostly an edge of absorption, by 0.7 eV on average, and was usually too wide.", "Coordinates of k are in the reciprocal axes of the conventional cell.", "The remaining notes are on the crystal's structure and ground state.", "r²SCAN can choose the wrong magnetic order, or give one to a crystal that really has none."], "caution": "Some of these results are doubtful; see the notes after them.", "structure": {"cell": {"a": 4.006, "b": 13.894, "c": 7.802}, "sites": [["Cs", "4c", 0, 0.2679, 0.25], ["Cu", "4a", 0, 0, 0], ["Br", "4c", 0, 0.5287, 0.25], ["F", "8f", 0, 0.1282, 0.5388]], "relaxed_in": "r²SCAN", "starting_structure": "a calculated one from the Alexandria database"}, "values": {"refractive_index_at_long_wavelengths": 1.86, "electronic_permittivity": 3.45, "refractive_index_at_589_nm": 1.99, "refractive_index_at_589_nm_by_polarisation": {"along a": 2.14, "along b": 1.69, "along c": 2.11}, "birefringence_at_long_wavelengths": 0.292, "birefringence_at_589_nm": 0.45, "abbe_number": null, "onset_of_direct_absorption_at_1_per_μm_eV": 2.66, "onset_above_band_gap_eV": 0.02, "onset_of_direct_absorption_at_10_per_μm_eV": 3.06, "direct_absorption_at_589_nm_per_μm": 0, "efficiency_of_an_ideal_solar_cell_0.5_μm_thick_by_direct_absorption_percent": 8.7}, "ground_state": {"method": "r²SCAN", "program": "dft", "energy_above_hull_meV_per_atom": 53, "magnetic_order": "antiferromagnetic"}, "notes_on_the_results": {"notes": ["Every transition is moved up by 1.73 eV, which makes the least direct gap 2.65 eV, as in HSE06. That is also its band gap.", "The transition across r²SCAN's least direct gap, at the zone-boundary point k = (0.5, 0.5, 0), is forbidden or nearly so: its Kane energy 2|p|²/m is under 0.01 eV. No transition at that point up to 3.0 eV higher has a mean Kane energy of 1 eV.", "Some polarisation reaches 1 per μm at 2.65 eV, and at 3.41 eV all of them do, a spread of 0.76 eV. By axis, it is first reached at 2.66 eV along a, 3.41 eV along b and 2.65 eV along c. In between, the strongest absorption falls back to 0.00 per μm, at 3.29 eV.", "Up to 10 eV, the mean ε₂, smoothed by 0.1 eV, has peaks of 1.6 at 3.1 eV, 6.4 at 3.5 eV, 1.7 at 6.4 eV and 2.0 at 8.4 eV.", "The mean index rises by 0.1893 from 656 to 486 nm, for an Abbe number of 5.2, which doesn't count, since the crystal absorbs at or near those wavelengths.", "Sunlight (AM1.5G) offers 4.5 mA/cm² above the band gap of 2.65 eV, of which a film 500 nm thick on a mirror, with no reflection at its front, absorbs 4.0. With only the radiative loss of a perfect absorber with that gap, a film's efficiency would be 8.7%. That is as uncertain as the absorption near the edge.", "The shift exceeds the gap that it corrects, so the strength of the absorption near the edge is uncertain. Where that absorption is strong, the index is uncertain too, even at long wavelengths. In a magnet one shift for all transitions is crude, and those within an ion's own shell, which colour many such crystals, are missing.", "The remaining notes are on the crystal's structure and ground state.", "Without a U, the gap in r²SCAN of a compound with moments on an open d shell can be several times too narrow."]}, "run_times": {"this_property": ["HSE06 single point with band energies (10 atoms, 45 k-points, bands at 7 k-points, spin-polarised): 55 s on 16 vCPUs (Intel Xeon).", "r²SCAN single point with independent-particle optics (10 atoms, 162 k-points, 91 bands, k·p interpolation between the k-points, spin-polarised): 45 s on 16 vCPUs (Intel Xeon).", "r²SCAN single point with independent-particle optics (10 atoms, 162 k-points, 1 k-point for the optics, 15 empty bands, spin-polarised): 36 s on 16 vCPUs (Intel Xeon).", "Together these used 36 vCPU-minutes."]}}